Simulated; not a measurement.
{"material": "amorphous SiO₂/largely crystalline HfO₂ with an oxide layer of 50% Ge and 50% In", "family": "dipole layers between amorphous silica and largely crystalline hafnia", "design": {"dopant": "In", "codopant": "Ge", "share": 50}, "added_cations_1e14_per_cm2": {"Ge": 3.63, "In": 3.63}, "method": "Learned potentials made this structure. NEP89 quenched the two films, and PET-MAD relaxed them, and then, with every mass set to 25 u, melted the middle of the stack at 5000 K, held it at 3200 K for 4.5 ps, cooled it to 1400 K in 9 ps and then to 100 K, and relaxed it. r²SCAN at 500 eV (PAW, Γ point, dipole correction) then relaxed it for up to 12 steps, towards 0.12 eV/Å. Atoms tagged 0 stayed where the potentials put them, and those tagged 2 moved as one body. The undoped stacks' and crystalline oxides' values were calculated beforehand in the DFT code, with the same PAW files. A threshold shift is the vacuum step of a blank, which is the same stack with a layer of HfO₂, less this stack's.", "check_against_measurements": "This method missed its check: for six elements, differences between mean shifts were 0.32 V off, where 0.25 was allowed and predicting no change gives 0.44. That supports a large change's direction, and not its size. The other quantities are unchecked. No measured shift was compared for Ge. No measured shift was compared for In.", "limits": "There is no silicon channel, gate metal or fixed charge, and the layer was put at the interface by hand. The potentials have no explicit long-range electrostatics. PET-MAD's energies favour large dipoles more than r²SCAN's do, so it probably exaggerates differences between layers. The slab's free faces can set its gap. The melt's height is fixed by an assumed volume for each oxide, which the added thickness mostly repeats.", "note": "This is one small glass. Its step scatters from glass to glass by 0.6 to 1.2 V, depending on the layer, so only the mean of many is a prediction. A state's shares are as the DFT code divides it among the atoms, and another division would give other shares.", "zero_of_the_shifts": "The blank only adds HfO₂ to HfO₂, which should shift nothing, yet its vacuum step lies 0.26 ± 0.05 V from that of the stack with no layer, for an unknown cause. So the zero of these shifts is unsure by about that much, and those from the blank were mostly more negative than the measured ones. This layer's mean shift is negative from the blank and positive from the stack with no layer, so the calculation doesn't show which way it moves a threshold.", "threshold_shift_of_all_cells_V": {"mean": -0.031, "standard_error": 0.067, "cells": 126, "mean_from_the_stack_with_no_layer": 0.234}, "r2SCAN": {"vacuum_step_hafnia_less_silica_eV": -1.027, "slab_gap_eV": 3.389, "highest_filled_state_shares": {"O": 0.94, "Si": 0.0, "Hf": 0.05, "In": 0.0, "Ge": 0.0}, "lowest_empty_state_shares": {"O": 0.57, "Si": 0.05, "Hf": 0.03, "In": 0.32, "Ge": 0.03}, "threshold_shift_V": -0.764, "largest_force_left_eV_per_angstrom": 0.082, "dopants": {"Ge": {"effective_coordination_number": 4.33, "oxygen_bond_angstrom": 1.788, "share_of_its_oxygens_on_Si": 0.06, "share_of_its_oxygens_on_Hf": 0.82}, "In": {"effective_coordination_number": 4.42, "oxygen_bond_angstrom": 2.097, "share_of_its_oxygens_on_Si": 0.44, "share_of_its_oxygens_on_Hf": 0.56}}, "Si_O_Si_bridges": 43, "oxygens_on_one_Si": 10, "O_O_bonds": 0}, "structure_from_the_learned_potentials": {"cell_angstrom": [10.5, 10.5, 29.0], "elements": "O O Si O Si O Si O O O O Si O Si O O Si O O O O O O Si O O O O Si O O O Si Si Si O O Si O O Si O Si O O Si Si O O Si O Si Si O Si Si O O O O O O O O O O O Si O O Si Si Hf O O Hf O Hf Hf O O O O O O Hf O Hf O O O O O Hf Hf O Hf Hf O O Hf Hf O O Hf Hf Hf O O Hf O Hf O O O O O O Hf Hf O O O Hf O Hf O O O O O O O O O O O O Hf O O O Hf Hf O In Ge O Ge Ge O O O Ge O O O O O In In O O O In O", "tags": "1110001100010010101011111100111101111010010011000101000010111001101101012222221122122222112122221221112112112121112222121212112111211111211211211111111111111111111111", "positions_angstrom": [[7.452, 3.712, 10.439], [3.571, 7.407, 11.37], [1.965, 6.793, 11.209], [10.055, 2.446, 8.938], [4.059, 4.326, 5.988], [10.076, 6.903, 7.78], [4.167, 9.091, 15.065], [8.06, 0.99, 12.619], [9.13, 8.247, 5.902], [6.52, 6.773, 7.743], [8.006, 0.011, 5.834], [4.952, 8.218, 11.033], [5.602, 4.932, 5.922], [1.937, 6.441, 5.68], [1.413, 7.294, 9.741], [5.473, 0.71, 6.571], [8.663, 4.458, 11.261], [7.048, 4.171, 7.975], [8.396, 6.026, 11.729], [9.766, 10.467, 7.686], [8.957, 0.382, 10.185], [6.219, 7.511, 11.829], [5.335, 8.146, 9.501], [3.891, 10.464, 12.534], [4.898, 2.981, 9.155], [0.954, 7.205, 12.375], [3.003, 5.303, 5.142], [2.064, 6.485, 7.306], [8.96, 10.447, 11.76], [10.024, 4.918, 15.139], [2.019, 3.339, 9.251], [4.934, 5.691, 13.773], [3.913, 1.186, 6.415], [7.82, 7.526, 11.422], [6.204, 4.028, 9.382], [4.077, 10.284, 16.18], [2.425, 5.214, 11.352], [9.46, 9.825, 6.196], [5.531, 5.339, 10.024], [7.665, 1.368, 8.028], [1.809, 9.397, 5.938], [7.991, 7.726, 9.816], [6.841, 5.403, 6.92], [6.835, 9.361, 7.947], [8.511, 8.879, 12.028], [0.556, 3.2, 9.95], [6.793, 7.977, 8.802], [0.389, 10.054, 5.413], [3.007, 0.001, 5.705], [4.926, 2.6, 13.644], [3.948, 2.685, 5.696], [3.407, 3.029, 8.43], [1.074, 7.456, 8.141], [0.328, 6.162, 5.376], [9.141, 1.09, 8.703], [9.542, 6.713, 6.254], [1.628, 1.848, 13.721], [3.537, 4.511, 7.469], [4.18, 3.355, 12.379], [8.827, 3.551, 12.59], [10.123, 4.45, 10.467], [3.166, 1.264, 7.86], [1.465, 8.93, 7.501], [0.911, 2.442, 11.385], [4.835, 9.741, 11.467], [2.218, 7.992, 5.176], [10.497, 0.088, 12.306], [8.059, 2.394, 13.473], [8.254, 5.712, 6.14], [2.576, 0.453, 11.718], [6.946, 0.243, 7.077], [1.23, 1.098, 12.33], [9.856, 8.886, 23.42], [2.852, 2.388, 21.851], [8.101, 4.792, 23.847], [8.104, 0.978, 22.332], [9.85, 2.39, 21.848], [4.603, 0.978, 22.335], [4.442, 5.019, 18.558], [8.363, 1.072, 20.148], [2.852, 7.636, 21.835], [1.104, 10.03, 23.852], [0.856, 9.228, 20.413], [8.107, 10.034, 23.853], [9.854, 5.109, 22.032], [6.354, 8.887, 23.424], [6.352, 10.363, 22.043], [1.105, 6.224, 22.315], [5.879, 8.662, 17.564], [6.779, 6.257, 18.219], [4.6, 10.034, 23.858], [1.994, 8.035, 18.013], [9.859, 7.636, 21.832], [2.854, 3.642, 23.433], [6.353, 3.645, 23.428], [8.101, 2.348, 23.804], [2.788, 2.017, 19.575], [9.852, 3.643, 23.43], [9.855, 10.363, 22.036], [8.13, 6.53, 20.278], [2.586, 1.591, 15.947], [3.725, 5.753, 15.287], [4.605, 2.346, 23.808], [4.675, 1.36, 20.181], [6.326, 7.777, 19.601], [1.104, 0.977, 22.33], [9.926, 8.0, 19.742], [1.183, 6.627, 20.201], [1.103, 7.588, 23.791], [8.523, 5.155, 18.869], [1.104, 4.786, 23.848], [8.432, 10.489, 18.099], [10.116, 9.317, 18.043], [4.733, 9.016, 19.746], [6.354, 5.11, 22.027], [8.106, 7.594, 23.786], [6.349, 2.389, 21.848], [2.855, 5.107, 22.034], [2.569, 8.559, 19.888], [8.104, 6.227, 22.313], [2.921, 5.48, 17.229], [4.605, 4.791, 23.849], [9.33, 1.787, 17.924], [2.853, 8.885, 23.423], [2.793, 10.437, 19.08], [4.631, 10.411, 18.177], [1.099, 2.343, 23.805], [4.706, 6.363, 20.018], [8.272, 3.5, 19.99], [8.021, 8.946, 19.458], [6.356, 7.64, 21.834], [6.519, 2.909, 13.733], [0.848, 1.693, 20.04], [1.22, 2.876, 16.384], [0.324, 7.952, 15.645], [10.305, 3.968, 18.637], [4.607, 7.593, 23.786], [7.461, 7.03, 15.6], [6.55, 2.198, 19.77], [2.853, 10.361, 22.039], [5.284, 5.087, 16.491], [5.862, 3.733, 18.868], [4.604, 6.226, 22.313], [9.807, 3.338, 16.217], [8.059, 4.428, 16.945], [1.303, 5.467, 18.477], [6.908, 5.676, 16.522], [5.751, 8.953, 14.697], [9.725, 2.39, 19.672], [6.822, 8.644, 16.037], [8.855, 2.252, 14.857], [3.597, 1.834, 17.692], [9.896, 6.509, 18.305], [0.946, 8.951, 16.888], [2.109, 5.218, 14.268], [3.351, 9.509, 13.721], [4.823, 1.041, 13.247], [6.468, 0.806, 18.283], [8.012, 9.852, 16.263], [2.143, 3.743, 12.894], [0.444, 6.52, 14.277], [3.983, 2.861, 14.934], [3.562, 7.69, 15.538], [1.447, 10.484, 16.249], [4.653, 5.359, 11.828], [2.905, 4.011, 19.361]]}, "structure_after_r2SCAN": {"cell_angstrom": [10.5, 10.5, 29.0], "elements": "O O Si O Si O Si O O O O Si O Si O O Si O O O O O O Si O O O O Si O O O Si Si Si O O Si O O Si O Si O O Si Si O O Si O Si Si O Si Si O O O O O O O O O O O Si O O Si Si Hf O O Hf O Hf Hf O O O O O O Hf O Hf O O O O O Hf Hf O Hf Hf O O Hf Hf O O Hf Hf Hf O O Hf O Hf O O O O O O Hf Hf O O O Hf O Hf O O O O O O O O O O O O Hf O O O Hf Hf O In Ge O Ge Ge O O O Ge O O O O O In In O O O In O", "tags": "1110001100010010101011111100111101111010010011000101000010111001101101012222221122122222112122221221112112112121112222121212112111211111211211211111111111111111111111", "positions_angstrom": [[7.423, 3.757, 10.446], [3.573, 7.491, 11.35], [1.977, 6.862, 11.185], [10.055, 2.446, 8.938], [4.059, 4.326, 5.988], [10.076, 6.903, 7.78], [4.22, 9.192, 14.975], [8.053, 1.014, 12.605], [9.13, 8.247, 5.902], [6.52, 6.773, 7.743], [8.006, 0.011, 5.834], [4.96, 8.295, 11.021], [5.602, 4.932, 5.922], [1.937, 6.441, 5.68], [1.418, 7.341, 9.722], [5.473, 0.71, 6.571], [8.658, 4.495, 11.239], [7.048, 4.171, 7.975], [8.39, 6.057, 11.727], [9.766, 10.467, 7.686], [8.958, 0.388, 10.181], [6.224, 7.573, 11.808], [5.337, 8.181, 9.492], [3.879, 10.542, 12.483], [4.894, 2.987, 9.151], [0.949, 7.283, 12.322], [3.003, 5.303, 5.142], [2.064, 6.485, 7.306], [8.972, 10.477, 11.761], [10.038, 4.996, 15.0], [2.011, 3.35, 9.226], [5.006, 5.737, 13.672], [3.913, 1.186, 6.415], [7.827, 7.562, 11.42], [6.191, 4.043, 9.371], [4.107, 10.403, 16.067], [2.432, 5.283, 11.304], [9.46, 9.825, 6.196], [5.518, 5.383, 9.938], [7.665, 1.368, 8.028], [1.809, 9.397, 5.938], [7.994, 7.74, 9.812], [6.841, 5.403, 6.92], [6.835, 9.361, 7.947], [8.529, 8.909, 12.024], [0.547, 3.234, 9.93], [6.793, 7.977, 8.802], [0.389, 10.054, 5.413], [3.007, 0.001, 5.705], [4.934, 2.704, 13.558], [3.948, 2.685, 5.696], [3.405, 3.033, 8.425], [1.074, 7.456, 8.141], [0.328, 6.162, 5.376], [9.141, 1.09, 8.703], [9.542, 6.713, 6.254], [1.677, 1.914, 13.677], [3.537, 4.511, 7.469], [4.203, 3.416, 12.264], [8.847, 3.566, 12.544], [10.104, 4.489, 10.42], [3.166, 1.264, 7.86], [1.465, 8.93, 7.501], [0.901, 2.502, 11.368], [4.86, 9.826, 11.439], [2.218, 7.992, 5.176], [10.505, 0.151, 12.3], [8.066, 2.43, 13.435], [8.254, 5.712, 6.14], [2.571, 0.514, 11.652], [6.946, 0.243, 7.077], [1.239, 1.162, 12.3], [9.944, 9.095, 23.294], [2.941, 2.598, 21.725], [8.19, 5.002, 23.721], [8.193, 1.187, 22.206], [9.939, 2.6, 21.722], [4.692, 1.187, 22.209], [4.53, 5.188, 18.448], [8.448, 1.25, 20.024], [2.941, 7.845, 21.709], [1.192, 10.239, 23.726], [0.933, 9.401, 20.263], [8.196, 10.244, 23.727], [9.943, 5.318, 21.906], [6.443, 9.096, 23.298], [6.441, 10.572, 21.917], [1.194, 6.433, 22.189], [5.962, 8.83, 17.431], [6.863, 6.434, 18.102], [4.689, 10.243, 23.732], [2.057, 8.202, 17.887], [9.948, 7.846, 21.706], [2.943, 3.851, 23.307], [6.442, 3.854, 23.302], [8.19, 2.558, 23.678], [2.871, 2.177, 19.456], [9.941, 3.852, 23.304], [9.944, 10.572, 21.91], [8.22, 6.729, 20.149], [2.617, 1.738, 15.851], [3.797, 5.832, 15.192], [4.694, 2.556, 23.682], [4.762, 1.537, 20.054], [6.406, 7.966, 19.474], [1.192, 1.186, 22.204], [10.004, 8.176, 19.608], [1.283, 6.811, 20.076], [1.192, 7.797, 23.665], [8.599, 5.326, 18.774], [1.193, 4.996, 23.722], [8.492, 10.654, 17.96], [10.167, 9.475, 17.909], [4.814, 9.199, 19.609], [6.442, 5.319, 21.901], [8.195, 7.803, 23.66], [6.438, 2.598, 21.722], [2.944, 5.316, 21.908], [2.648, 8.738, 19.759], [8.193, 6.436, 22.187], [3.002, 5.609, 17.118], [4.694, 5.0, 23.723], [9.399, 1.96, 17.814], [2.942, 9.094, 23.297], [2.875, 10.613, 18.951], [4.714, 10.588, 18.046], [1.188, 2.553, 23.679], [4.79, 6.547, 19.894], [8.336, 3.669, 19.873], [8.09, 9.14, 19.335], [6.444, 7.849, 21.708], [6.53, 2.955, 13.666], [0.929, 1.856, 19.925], [1.267, 3.03, 16.307], [0.408, 8.135, 15.489], [10.384, 4.134, 18.584], [4.696, 7.802, 23.66], [7.525, 7.18, 15.478], [6.628, 2.369, 19.642], [2.942, 10.57, 21.913], [5.38, 5.215, 16.388], [5.947, 3.914, 18.761], [4.693, 6.435, 22.187], [9.84, 3.444, 16.127], [8.143, 4.588, 16.86], [1.391, 5.611, 18.379], [6.992, 5.83, 16.418], [5.802, 9.108, 14.576], [9.804, 2.562, 19.567], [6.894, 8.801, 15.898], [8.867, 2.316, 14.82], [3.679, 1.998, 17.563], [9.988, 6.66, 18.189], [1.0, 9.104, 16.766], [2.154, 5.342, 14.191], [3.357, 9.549, 13.644], [4.753, 1.132, 13.248], [6.548, 0.99, 18.142], [8.084, 10.009, 16.119], [2.182, 3.821, 12.863], [0.462, 6.614, 14.218], [3.98, 3.065, 14.822], [3.685, 7.769, 15.466], [1.477, 10.65, 16.148], [4.661, 5.431, 11.742], [2.998, 4.172, 19.248]]}, "run_times": ["melt and quench of 2 cells with the learned potential PET-MAD, 64 runs (166 atoms): 2,093 to 8,731 s each on 4 vCPUs (AMD EPYC, Intel Xeon).", "r²SCAN relaxation, 128 runs (166 atoms): 123 to 1,197 s each on 16 vCPUs (AMD EPYC, Intel Xeon).", "HSE06 single point, 4 runs (166 atoms): 577 to 977 s each on 16 vCPUs (AMD EPYC, Intel Xeon)."]}